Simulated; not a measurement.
{"formula": "Ba2YNbO6", "space_group": "I4/m", "property": "electric field gradients and quadrupole couplings", "method": {"name": "r²SCAN", "program": "dft", "known_error": "In our tests on 74 crystals, 83 quadrupole couplings of various elements lay typically 10% from the measured ones, and within 25% four times in five, though small ones can be far off."}, "notes": ["The gradients are for atoms at rest. Vzz is the tensor's principal value of largest size. A coupling is the size of eQVzz/h, for the isotope's tabulated quadrupole moment Q (Stone, IAEA, INDC(NDS)-0833, 2021). A site's number counts its element's sites in the structure's order.", "The remaining notes are on the crystal's structure and ground state.", "In a wide-gap oxide of Ti, V, Nb, Ta, Mo or W, the gap in r²SCAN is typically 0 to 15% below the measured edge of absorption, by our tests."], "structure": {"cell": {"a": 5.964, "c": 8.486}, "sites": [["Ba", "4d", 0, 0.5, 0.25], ["Y", "2a", 0, 0, 0], ["Nb", "2b", 0, 0, 0.5], ["O", "4e", 0, 0, 0.2643], ["O", "8h", 0.2375, 0.2917, 0]], "relaxed_in": "r²SCAN", "starting_structure": "a guess, made by putting other elements into another crystal's structure, and relaxing or resizing it with learned potentials"}, "values": {"sites": {"Ba": {"Vzz_1e21_V_per_m2": -3.41, "asymmetry": 0.0, "isotope": "137Ba", "quadrupole_coupling_size_MHz": 19.4, "highest_NQR_line_MHz": 9.72}, "Y": {"Vzz_1e21_V_per_m2": 0.027, "asymmetry": 0.0}, "Nb": {"Vzz_1e21_V_per_m2": 0.151, "asymmetry": 0.0, "Vzz_axis": "along c (towards a neighbouring O)", "isotope": "93Nb", "quadrupole_coupling_size_MHz": 1.17, "highest_NQR_line_MHz": 0.195}, "O1": {"Vzz_1e21_V_per_m2": -1.02, "asymmetry": 0.0, "isotope": "17O", "quadrupole_coupling_size_MHz": 0.631, "highest_NQR_line_MHz": 0.189}, "O2": {"Vzz_1e21_V_per_m2": -0.88, "asymmetry": 0.23, "isotope": "17O", "quadrupole_coupling_size_MHz": 0.545, "highest_NQR_line_MHz": 0.162}}}, "ground_state": {"method": "r²SCAN", "program": "dft", "energy_above_hull_meV_per_atom": 0, "magnetic_order": "none"}, "notes_on_the_results": {"notes": ["By Löwdin's projections, Nb's d orbitals hold 3.04 electrons, and dxy + dx²−y² − (dxz + dyz)/2 − dz² is 0.00, with z along the axis of Vzz. These counts move charge from anions to cations, so they compare only between sites with like neighbours, and to about 0.03 electron. A positive imbalance makes Vzz more positive, but uneven p orbitals, which aren't counted, often outweigh it."]}, "run_times": {"this_property": ["r²SCAN single point with electric field gradients (10 atoms, 245 k-points): 11 s on 4 vCPUs (AMD EPYC).", "r²SCAN single point (10 atoms, 245 k-points): 11 s on 4 vCPUs (AMD EPYC).", "Together these used 88 vCPU-seconds."]}}